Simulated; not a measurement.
{"formula": "ScFeNiSi2", "space_group": "I-4m2", "property": "magnetic ground state among collinear orders", "method": {"name": "r²SCAN", "program": "dft", "known_error": "On metals of V to Ni other than oxides and halides in our tests, it told rightly whether a magnet has a net moment or is an antiferromagnet in 82 of 96, made strong magnets' net moments 14% too large on average, and gave moments to 13 of 22 that have no magnetic order. Its competing phases and elements may have used any of our builds. Put on one zero, their energies agreed within 0.13 meV per atom in nine of ten, but about one magnetic run in fifty ended in another state."}, "notes": ["The moments are spins alone, and a site's is that within a sphere whose radius is about 0.4 of its atom's shortest bond.", "r²SCAN puts the magnetic metals Cr, Fe and Co too low in energy beside many of their compounds, so one that has been made can seem unstable, most of all where that element is among its competing phases.", "Plain r²SCAN's moments in the antiferromagnetic metals that we tested were about right where the measured ones are large, but 1 to 2 μB too high where those are about 2 μB or less. Plain r²SCAN also gives moments, small or large, to many metals that have no magnetic order."], "caution": "Some of these results are doubtful; see the notes after them.", "structure": {"cell": {"a": 3.836, "c": 9.466}, "sites": [["Sc", "2a", 0, 0, 0], ["Fe", "2c", 0, 0.5, 0.25], ["Ni", "2d", 0, 0.5, 0.75], ["Si", "4e", 0, 0, 0.3752]], "relaxed_in": "r²SCAN", "starting_structure": "a calculated one from the Alexandria database"}, "values": {"magnetic_order": "antiferromagnetic", "kind_of_order_is_decided_in_this_method": true, "net_moment_μB_per_formula_unit": 0.0, "site_moments_μB": {"Fe": [1.57, -1.57], "Ni": [0.04, -0.04]}, "list_of_orders": [{"order": "the ground state's order (spins opposed in all of the Fe–Fe pairs at 3.84 Å, none at 5.42 Å and half at 5.46 Å)", "energy_meV_per_magnetic_atom": -42}, {"order": "spins opposed in half of the Fe–Fe pairs at 3.84 Å, all at 5.42 Å and half at 5.46 Å (1.2 μB on Fe)", "energy_meV_per_magnetic_atom": -18.6}, {"order": "parallel spins (1.1 μB on Fe)", "energy_meV_per_magnetic_atom": 0}, {"order": "spins opposed in none of the Fe–Fe pairs at 3.84 Å, none at 5.42 Å and all at 5.46 Å (0.7 μB on Fe)", "energy_meV_per_magnetic_atom": 18.8}]}, "ground_state": {"method": "r²SCAN", "program": "dft", "energy_above_hull_meV_per_atom": 43}, "notes_on_the_results": {"notes": ["By their coarse meshes of k-points, the list's energies can be several meV off.", "Spins are opposed in all of the Fe–Fe pairs at 3.84 Å and in none at 5.42 Å. The spins form alternating (110) layers, 2.7 Å apart.", "This is the lowest state found from ten collinear starts. The list's distances and energies, per Fe, are from rougher runs with fewer k-points, on one structure close to the final one. With the two compared states relaxed and with the full k-points, this state lies 83 meV per Fe below parallel spins.", "In its magnetic order, a distortion strains the crystal by up to 0.2%, which is averaged out in the structure that is given."]}}